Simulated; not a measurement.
{"material": "I-42d SiO₂(100) on Pm-3m NiAl(110)", "what": "A dielectric film's permittivity, and the inverse capacitance of its ideal interface, calculated in r²SCAN+rVV10", "check_against_measurements": "The interface capacitance from this method failed its check against measurements, so it is only an ideal, abrupt interface's and shouldn't be taken for a real device's. On six measured capacitors it did worse than guessing, being about 60 m²/F too low for two of amorphous Al₂O₃, for which sapphire stood in, and from 7 too low to 9 too high for the others. The permittivities were far better than guessing, but also missed the bars that were set beforehand: the static one through a few crystals with soft modes, and the electronic one narrowly.", "cell": {"method": "Both lattices are from r²SCAN+rVV10 in VASP, and the electrode is strained to fit the film. This is the pair's smallest fit, whose faces needn't be those that would grow. The learned potential PET-MAD, with D3's dispersion, relaxed 32 placings and chose the endings and how the two lie. r²SCAN+rVV10 in our DFT code then relaxed the stack to 0.01 eV/Å, within any symmetry that it nearly had, and with the electrode's last 3 Å held where that potential left it. The DFT runs have no spin. It wasn't searched for unstable modes, and nothing tests whether the two would react.", "film": {"bulk_lattice_lengths_A": [4.886, 4.886, 7.298], "atoms": 54, "thickness_between_outer_atoms_A": 21.6, "plane_at_the_interface_before_relaxing": "1 O"}, "electrode": {"bulk_lattice_lengths_A": [2.857, 2.857, 2.857], "atoms": 30, "thickness_between_outer_atoms_A": 8.2, "plane_at_the_interface_before_relaxing": "3 Ni and 3 Al", "strain_in_the_plane": "+4.3% and −1.3%"}, "shortest_distance_across": "1.81 Å, from the electrode's Al to the film's O"}, "definitions": "The permittivity is along the film's normal. For a film of thickness t, 1/C per area is t/(ε ε₀) plus this one interface's inverse capacitance, and a capacitor's other interface adds its own. t counts from where the film would begin if all its atoms had the density of its middle, and each Å by which that plane is moved into the film adds 11.29/ε m²/F. A negative value only means that the film acts thinner than t. The added oxide thickness is the same quantity in Å of SiO₂. The electrode's imperfect screening is included. A small part of that, the Fermi level's rise within its bands, was worked out from its levels outside the program. Here t counts from 0.99 Å above the electrode's highest atom. Our DFT code's own output counts t from the input's dielectric_boundary, midway between the two sides, and lacks that small part, so it prints another value.", "with_relaxed_ions": {"method": "r²SCAN+rVV10, on 5×4 k-points with 0.15 eV of Gaussian smearing. A charged sheet over the film draws in 3×10¹² electrons per cm², and the values come from a straight line through the potential's change in the film. The ions relax in its field, at 0 K, with the film free along its normal and in shear but clamped in its plane. Constant forces cancel those that the first relaxation left.", "program": "Our DFT code (PAW, 500 eV)", "known_error": "The permittivity was a median of 4% from measurements at room temperature, on 39 crystals, but four of the five measured above 30 came out 18 to 110% too high. The inverse capacitance failed its check, and in trials on about 40 stacks a thicker film, a tighter relaxation or an electrode's finer k-mesh moved it by up to 0.8 m²/F, but for one that then fell into another structure.", "errors_from_the_lines_bend_and_any_leak_alone": {"permittivity": 0.04, "inverse_capacitance_m2_per_F": 0.3}, "static_permittivity": 3.77, "inverse_interface_capacitance_m2_per_F": -1.2, "added_oxide_thickness_A": -0.4}, "with_frozen_ions": {"method": "r²SCAN+rVV10, on 5×4 k-points with 0.15 eV of Gaussian smearing. A charged sheet over the film draws in 3×10¹² electrons per cm², and the values come from a straight line through the potential's change in the film. The ions are frozen.", "program": "Our DFT code (PAW, 500 eV)", "known_error": "The permittivity was 5% too high on average, against 36 measured crystals. This inverse capacitance wasn't compared with measurements. A k-mesh twice as fine moved it by up to 0.3 m²/F on ten electrodes. VASP repeated it within 0.5 on five of the six stacks that had a value in both codes.", "errors_from_the_lines_bend_and_any_leak_alone": {"permittivity": 0.003, "inverse_capacitance_m2_per_F": 0.09}, "electronic_permittivity": 2.2, "inverse_interface_capacitance_m2_per_F": -1.0, "added_oxide_thickness_A": -0.3}, "bulk_crystal": {"method": "The dielectric response of the film's bulk crystal in r²SCAN+rVV10, along the film's normal, at 0 K and in a fixed cell", "program": "our DFT code", "known_error": "Against measurements, the electronic value was 5% too high on average (41 crystals). The static one was a median of 5% off (43), but up to 60% too high where a mode is soft, and over three times too high in rutile.", "pressure_at_this_lattice_GPa": -0.3, "static_permittivity": 3.75, "electronic_permittivity": 2.2}, "structure": {"about": "As relaxed above. The first 54 atoms are the film's.", "cell_in_the_plane_A": [[4.886, 0.0], [0.0, 7.298]], "symbols": "O O Si Si O O O O Si Si O O O O Si Si O O O O Si Si O O O O Si Si O O O O Si Si O O O O Si Si O O O O Si Si O O O O Si Si O O Ni Al Ni Al Ni Al Ni Al Ni Al Ni Al Ni Al Ni Al Ni Al Ni Al Ni Al Ni Al Ni Al Ni Al Ni Al", "positions_A": "1.70 4.36 37.03; 3.71 6.26 36.43; 2.40 5.26 36.03; 4.79 6.92 35.53; 1.39 6.50 35.37; 4.38 0.87 34.65; 3.03 4.64 34.62; 1.29 2.69 33.98; 0.06 1.82 33.43; 2.49 3.65 33.47; 3.72 2.74 32.94; 1.92 4.51 32.23; 0.55 0.88 32.22; 3.70 6.35 31.54; 2.47 5.43 31.02; 4.91 7.26 31.00; 1.26 6.35 30.48; 4.39 0.85 29.76; 3.01 4.50 29.82; 1.25 2.68 29.10; 4.91 1.78 28.55; 2.47 3.61 28.59; 3.68 2.70 28.04; 1.93 4.56 27.41; 0.55 0.91 27.30; 3.69 6.36 26.66; 2.47 5.43 26.17; 0.03 -0.04 26.10; 1.25 6.33 25.60; 4.39 0.82 24.83; 3.01 4.46 25.00; 1.24 2.67 24.22; 4.91 1.78 23.65; 2.47 3.61 23.75; 3.68 2.72 23.16; 1.93 4.61 22.60; 0.54 0.94 22.37; 3.69 6.39 21.77; 2.46 5.43 21.33; 0.03 -0.04 21.19; 1.25 6.31 20.73; 4.40 0.79 19.90; 3.00 4.39 20.22; 1.29 2.60 19.29; 4.92 1.77 18.71; 2.50 3.60 18.91; 3.73 2.77 18.28; 1.96 4.68 17.84; 0.49 0.94 17.40; 3.40 6.70 16.85; 2.36 5.50 16.53; 4.69 0.16 16.12; 0.93 6.11 15.92; 2.96 4.53 15.38; 3.09 6.11 6.14; 0.64 6.11 6.00; 4.71 4.89 8.08; 3.90 0.03 8.03; 3.09 6.09 10.03; 0.65 6.08 10.06; 4.74 4.82 12.12; 3.97 0.07 11.97; 3.22 6.25 13.79; 0.75 6.07 13.99; 4.71 1.24 6.14; 2.27 1.24 6.00; 1.46 0.03 8.08; 0.64 2.46 8.03; 4.73 1.24 9.99; 2.29 1.24 10.05; 1.52 0.01 12.04; 0.65 2.39 12.02; 4.69 1.16 14.11; 2.26 1.23 14.05; 1.46 3.68 6.14; 3.90 3.68 6.00; 3.09 2.46 8.08; 2.27 4.89 8.03; 1.46 3.67 10.05; 3.91 3.67 10.06; 3.12 2.45 12.10; 2.31 4.85 12.05; 1.39 3.51 13.88; 3.93 3.58 14.18"}, "run_times": ["structure search with the learned potential PET-MAD and D3 (84 atoms): 141 s on 16 vCPUs (Intel Xeon).", "r²SCAN+rVV10 relaxation of the stack in our DFT code (84 atoms): 516 s on 16 vCPUs (AMD EPYC).", "r²SCAN+rVV10 gating of the stack with frozen ions in our DFT code (84 atoms): 367 s on 16 vCPUs (AMD EPYC).", "r²SCAN+rVV10 gating of the stack with relaxed ions in our DFT code (84 atoms): 1,325 s on 16 vCPUs (AMD EPYC).", "r²SCAN+rVV10 dielectric response of the bulk crystal in our DFT code (6 atoms): 30 s on 16 vCPUs (AMD EPYC)."]}